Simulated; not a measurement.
{"formula": "La2Mg4FeCu", "space_group": "Amm2", "property": "magnetic moments under pressure", "method": {"name": "r²SCAN, from cells of slightly less and more volume with the shape and atoms relaxed, at 0 K", "program": "dft", "known_error": "In our tests of r²SCAN on three strongly magnetic metals, the net moment's fall with pressure was within 12% of the measured one in two of them, but three times too small in YFe₂, and in 29 crystals whose d ln m/d ln V was 1 or more, another meta-GGA found no magnetic order in half, and typically differed by a factor of two in the rest."}, "notes": ["The remaining notes are on the crystal's structure and ground state.", "r²SCAN puts the magnetic metals Cr, Fe and Co too low in energy beside many of their compounds, so one that has been made can seem unstable, most of all where that element is among its competing phases.", "r²SCAN can give a metal moments that are too large, or that the real one lacks, and can choose the wrong order."], "values": {"log_moment_slope_with_log_volume": 1.05, "hydrostatic_bulk_modulus_GPa": 45.9}, "structure": {"cell": {"a": 8.32, "b": 4.419, "c": 10.233}, "sites": [["La", "2a", 0, 0, 0], ["La", "2b", 0.5, 0, 0.1082], ["Mg", "4c", 0.1965, 0, 0.7079], ["Mg", "4c", 0.3043, 0, 0.3983], ["Fe", "2a", 0, 0, 0.2709], ["Cu", "2b", 0.5, 0, 0.8199]], "relaxed_in": "r²SCAN", "starting_structure": "a calculated one from the Open Quantum Materials Database"}, "ground_state": {"method": "r²SCAN", "program": "dft", "energy_above_hull_meV_per_atom": 108, "magnetic_order": "ferromagnetic"}, "notes_on_the_results": {"notes": ["With 2% less and more volume (steps of 0.02 in ln V), and the shape and atoms relaxed, in the same magnetic order, the pressure changes by +0.95 and −0.88 GPa, which is a bulk modulus of 45.9 GPa. Each 1% of volume changes a by 0.36%, b by 0.29% and c by 0.35%.", "The integral of the spin density's size, which is 0.47 μB per atom, changes by −2.13% when squeezed and by +2.08% when stretched, so d ln m/d ln V is 1.05. The net moment changes by −0.027 and +0.024 μB per formula unit."]}, "run_times": {"this_property": ["r²SCAN relaxation in a fixed cell, 8 runs (8 atoms, 480 k-points, spin-polarised): from 45 s (1 step) to 2.5 min (4 steps) on 16 vCPUs (Intel Xeon), summing to 10 min."]}}